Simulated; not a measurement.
{"formula": "Rb2NaMnBr6", "space_group": "Fm-3m", "property": "magnetocrystalline anisotropy and orbital moments", "method": {"name": "r²SCAN with spin–orbit coupling, by second variation with a local stand-in for r²SCAN's exchange–correlation kernel in the spins' response", "program": "dft", "known_error": "On 20 ferromagnetic metals in our tests, given their measured structures and orders, it had the measured easy direction for 15 and the anisotropy constant within a factor of two for 10, but another order can reverse its sign."}, "notes": ["The finest k-mesh has 125 points, with 170 empty bands and a smearing of 0.1 eV.", "By its cubic symmetry the crystal has no anisotropy of second order.", "The remaining notes are on the crystal's structure and ground state.", "r²SCAN+U+rVV10 can choose the wrong magnetic order, or give one to a crystal that really has none."], "caution": "The crystal's structure or ground state is in some doubt; see the notes after the results.", "values": {"anisotropy_constant_MJ_per_m3": null}, "structure": {"cell": {"a": 10.73}, "sites": [["Rb", "8c", 0.25, 0.25, 0.25], ["Na", "4a", 0, 0, 0], ["Mn", "4b", 0.5, 0.5, 0.5], ["Br", "24e", 0.2612, 0, 0]], "relaxed_in": "r²SCAN+U+rVV10 (U = 1.7 eV on Mn)", "starting_structure": "a calculated one from the Alexandria database"}, "ground_state": {"method": "r²SCAN+U+rVV10", "program": "dft", "energy_above_hull_meV_per_atom": 49, "magnetic_order": "ferromagnetic"}, "notes_on_the_results": {"notes": ["None of the figures below is given as a value, since it is an oxide or a halide that comes out as a metal, which is often false and then spoils the anisotropy.", "Spin–orbit coupling is added to the collinear state by second variation. In r²SCAN the spin moments within atomic spheres are Mn 3.95 μB. This calculation leaves out the U, so its moments and gap differ from the ground state's. The net spin moment gives μ₀M = 0.15 T.", "Orbital moments within atomic spheres, in second variation, with the spins along a, and positive where parallel to the atom's spin: Mn 0.026; Br 0.008 μB.", "The remaining notes are on the crystal's structure and ground state.", "The Mn ions lie on a symmetry axis and, by a rough count from the net moment, may have their d level partly filled. Uniform strains that split it led to no clearly lower state, but no run started from a Jahn–Teller distortion that alternates from ion to ion. So r²SCAN+U+rVV10 could have missed a gap that needs such a distortion, or an order of the orbitals or charges.", "The crystal comes out as a metal with its U, which suits insulators: a U favours moments, and an order of charges or orbitals that would open a gap can be missed."]}, "run_times": {"this_property": ["r²SCAN single point with force-theorem magnetic anisotropy (10 atoms, 5×5×5 k-mesh, spin-polarised): 51 s on 4 vCPUs (Intel Xeon)."]}}